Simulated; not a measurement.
{"formula": "RbNa(BF4)2", "space_group": "R-3m", "property": "orbital make-up of the electronic states", "method": {"name": "r²SCAN, with Löwdin's projections of the states", "program": "our DFT code", "known_error": "In our tests on 61 crystals, our DFT code and VASP agreed within 0.05 eV on a centre and 1 point on a share nine times in ten, but another choice of orbitals often changes a share by 10 to 60% of itself, and typically moves a centre by 0.1 eV, or by 0.3 for an early metal's d and 0.7 for a metal's p."}, "notes": ["Our DFT code projects the states on free atoms' orbitals, made orthogonal by Löwdin's method, and our own script averages over energy, so counts and shares are approximate.", "A shell's centre is the mean energy of the middle 80% of its filled states, over all its element's atoms, and its marks are the means around their 10% and 90% points. Its count includes its share of the bonds, so a formally empty shell has one too.", "What a shell has below the lowest energy that is counted, as in the 2s bands of N, O and F, is left out, so its count can be short.", "Energies are from the valence-band top, and states are counted down to −12 eV, or −17 for Rb 4p. A shell may have gaps between its marks, so its centre is a mean and needn't be a level. Weight in a distant band can pull a mark far out, and the centre too.", "The shares of the highest filled and the lowest empty state are means over any states that are degenerate with them. Those within 0.3 eV can differ, since a flatter band nearby can outweigh that state.", "These states are calculated without spin–orbit coupling, which would split Rb 4p.", "The remaining notes are on the crystal's structure and ground state.", "The gap of a halide in r²SCAN is typically 25 to 35% too narrow, by our tests."], "caution": "Some of these results are doubtful; see the notes after them.", "values": {"filled_shells": {"Rb 4p": {"electrons_per_atom": 6.0, "centre_eV": -5.84, "lower_mark_eV": -6.1, "upper_mark_eV": -5.0}, "B 2p": {"electrons_per_atom": 0.8, "centre_eV": -3.97, "lower_mark_eV": -4.2, "upper_mark_eV": -3.5}, "F 2p": {"electrons_per_atom": 5.6, "centre_eV": -1.76, "lower_mark_eV": -4.6, "upper_mark_eV": -0.1}}, "shares_within_0.3_eV_of_the_valence_band_top_percent": {"F 2p": 100}, "shares_within_0.3_eV_of_the_conduction_band_bottom_percent": {"F 2p": 1, "B 2p": 1, "the rest": 99}, "shares_of_the_highest_filled_state_percent": {"F 2p": 100}, "shares_of_the_lowest_empty_state_percent": {"the rest": 100}}, "structure": {"cell": {"a": 5.295, "c": 18.954}, "sites": [["Rb", "3a", 0, 0, 0], ["Na", "3b", 0, 0, 0.5], ["B", "6c", 0, 0, 0.2272], ["F", "6c", 0, 0, 0.1537], ["F", "18h", 0.1443, 0.8557, 0.2521]], "relaxed_in": "r²SCAN", "starting_structure": "a calculated one, made by putting other elements into a structure from the Materials Project or the Crystallography Open Database and relaxing it with the learned potential PET-OMat"}, "ground_state": {"method": "r²SCAN", "program": "our DFT code", "energy_above_hull_meV_per_atom": 0, "magnetic_order": "none"}, "notes_on_the_results": {"notes": ["The highest energy at which Rb 4p holds most of the states is −5.80 eV, and the next band begins 0.05 eV above that.", "The rest of the states lies in shells that aren't named, such as most elements' outer s, or in no orbital, as between the atoms. At the conduction-band bottom it is so large that the named shells are a poor description. Most metals' empty p shells aren't projected on, so their neighbours' counts and shares take in part of that weight."]}, "run_times": {"this_property": ["Our DFT code, r²SCAN single point with density of states (12 atoms, 6×6×6 k-mesh, 13×13×13 k-mesh for the density of states): 14 s on 16 vCPUs (Intel Xeon)."]}}